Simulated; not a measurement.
{"formula": "Mg2MnO2(BO3)", "space_group": "Pbam", "property": "electronic permittivity and Born charges", "method": {"name": "HSE06 perturbation theory, with the ions held, on the structure from r²SCAN+U (U = 1.7 eV on Mn), in its magnetic order", "program": "dft", "known_error": "In our tests of HSE06 on 15 magnetic insulators, beside four in which it gave no value or didn't finish, the electronic permittivity was typically 6% from the measured one, and no crystal's mean error was much over 10%, except in two compounds of Eu, whose values were 20 and 51% too high."}, "notes": ["The indices and the reflectance, at normal incidence, hold well below the gap and above the vibrations, and the polarisability is by Clausius and Mossotti's relation. A single permittivity is a mean over directions, and the single index and the reflectance follow from the mean electronic permittivity. The principal indices are listed lowest first, and the birefringence is their spread.", "Tensors have x along a and y in the plane of a and b, and a Born tensor is that of the atom at its site's listed position, with a row for each direction of the field. An element's sites are numbered in the structure's order.", "The structure's stability wasn't tested in HSE06.", "The remaining notes are on the crystal's structure and ground state.", "In our tests on oxides, the gap in r²SCAN with a U missed measured ones by 0.5 eV on average, and was about as often too wide as too narrow.", "r²SCAN+U can choose the wrong magnetic order, or give one to a crystal that really has none."], "caution": "Some of these results are doubtful; see the notes after them.", "structure": {"cell": {"a": 9.148, "b": 12.634, "c": 2.953}, "sites": [["Mg", "2a", 0, 0, 0], ["Mg", "2d", 0, 0.5, 0.5], ["Mg", "4g", 0.006, 0.2798, 0], ["Mn", "4h", 0.2424, 0.115, 0.5], ["B", "4h", 0.2198, 0.8598, 0.5], ["O", "4g", 0.1136, 0.1422, 0], ["O", "4g", 0.1184, 0.5787, 0], ["O", "4h", 0.1286, 0.3579, 0.5], ["O", "4h", 0.1411, 0.7662, 0.5], ["O", "4h", 0.1442, 0.954, 0.5]], "relaxed_in": "r²SCAN+U (U = 1.7 eV on Mn)", "starting_structure": "a guess, made by putting other elements into another crystal's structure, and relaxing or resizing it with learned potentials"}, "values": {"electronic_permittivity": 3.45, "refractive_index": 1.86, "principal_refractive_indices": [1.781, 1.815, 1.973], "birefringence": 0.192, "reflectance_below_the_gap": 0.09, "electronic_polarisability_Å3_per_formula_unit": 9.16, "electronic_permittivity_tensor": [[3.3, 0, 0], [0, 3.17, 0], [0, 0, 3.89]], "born_charges_e": [{"site": "Mg1", "mean": 2.1, "tensor": [[2.46, 0.41, 0], [-0.1, 1.86, 0], [0, 0, 1.99]]}, {"site": "Mg2", "mean": 2.3, "tensor": [[2.51, 0.27, 0], [0.19, 2.26, 0], [0, 0, 2.12]]}, {"site": "Mg3", "mean": 2.15, "tensor": [[2.42, -0.26, 0], [0.02, 2.03, 0], [0, 0, 1.98]]}, {"site": "Mn", "mean": 3.1, "tensor": [[2.12, 0.2, 0], [0.35, 2.59, 0], [0, 0, 4.59]]}, {"site": "B", "mean": 2.15, "tensor": [[2.57, 0.03, 0], [-0.1, 2.98, 0], [0, 0, 0.89]]}, {"site": "O1", "mean": -2.0, "tensor": [[-1.64, 0.09, 0], [0.09, -1.46, 0], [0, 0, -2.91]]}, {"site": "O2", "mean": -2.03, "tensor": [[-1.93, -0.23, 0], [-0.2, -1.51, 0], [0, 0, -2.66]]}, {"site": "O3", "mean": -1.82, "tensor": [[-2.55, 0.01, 0], [-0.07, -1.58, 0], [0, 0, -1.34]]}, {"site": "O4", "mean": -1.88, "tensor": [[-1.78, -0.3, 0], [-0.29, -2.55, 0], [0, 0, -1.31]]}, {"site": "O5", "mean": -1.86, "tensor": [[-1.71, 0.2, 0], [0.41, -2.57, 0], [0, 0, -1.3]]}]}, "measured": ["Measured: refractive index 1.99 (fredrikssonite, at 589 nm, greatest principal value).", "Measured: refractive index 1.82 (fredrikssonite, at 589 nm, least principal value)."], "ground_state": {"method": "r²SCAN+U", "program": "dft", "energy_above_hull_meV_per_atom": 0, "magnetic_order": "antiferromagnetic"}, "notes_on_the_results": {"notes": ["Where the gap without exact exchange is narrow or closed, as it is here, HSE06's electronic permittivity can be far off."]}, "run_times": {"this_property": ["HSE06 single point (72 atoms, 12 k-points, spin-polarised): 22 min on 16 vCPUs (Intel Xeon).", "HSE06 DFPT permittivity and Born charges with their ground state (72 atoms, 12 k-points, further k-points of its own for the field's response, spin-polarised): 22 min on 32 vCPUs (Intel Xeon).", "Together these used 18 vCPU-hours."]}}